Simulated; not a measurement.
{"material": "Al₀.₄₃₇₅Ga₀.₅₆₂₅N/Al₀.₆₂₅Ga₀.₃₇₅N on AlN(10−10)", "family": "junctions of wurtzite nitrides and oxides", "design": {"substrate": "AlN", "face": "10-10", "first": "Al0.4375Ga0.5625N", "second": "Al0.625Ga0.375N"}, "junction": "Al₀.₄₃₇₅Ga₀.₅₆₂₅N/Al₀.₆₂₅Ga₀.₃₇₅N on AlN(10−10)", "substrate": "AlN", "face": "10-10", "method": "VASP. Each layer is strained to the substrate's lattice and relaxed in r²SCAN+rVV10. Its band edges are HSE06's, plus the shift that spin–orbit coupling gives the valence edge in r²SCAN. A superlattice of the two, relaxed in r²SCAN, lines them up. An alloy's conduction edge is the centre of its lowest unfolded valley.", "check_against_measurements": {"summary": "Against ten measured wurtzite junctions, all with GaN or ZnO as one side, changes in the barrier for holes were worse than predicting none. That comes from ScAlN on GaN, which missed a second-hand value (Jin et al., 2020, as quoted by Lonergan et al., 2026) by 0.79 eV. Our DFT code gives the same barrier within 0.01, and the cause is unchecked. Scandium was left out of these rules after that was seen. The other nine missed by 0.07 on average, where their measured barriers average only 0.11 and none is over 0.25, so they miss the bar too. Of four barriers for electrons, two came out at about half the measured value, and one at over twice it. Larger barriers are unchecked, and the gaps weren't scored.", "properties": {"barrier for electrons": {"bar": "missed, with only four measured junctions against the six needed, which were 0.18 eV off on barriers that average 0.33", "least_change_taken_as_resolved": "0.35 eV"}, "barrier for holes": {"bar": "missed, with an error in a change of 0.25 eV, or 0.09 without one junction with scandium, where predicting no change has 0.17 and the bar is half of that", "least_change_taken_as_resolved": "0.35 eV"}}, "failed": {"barrier for holes, counting one junction with scandium, which was then left out of the family": "an error in a change of 0.25 eV, against a bar of 0.09 and 0.17 for predicting no change"}}, "limits": "The atoms are at rest and the interfaces abrupt. Each layer is taken as coherent and uniform, whether or not it could be grown so. This method's gaps are mostly too small, by up to about 0.3 eV in cubic III–V compounds, 0.5 in cubic II–VI ones and 0.9 in ZnO, so it can close a narrow gap that is really open. An alloy's small cell can split its top valence bands without any strain, which lifts its valence edge. The small cell also mixes the valleys, so the conduction edge can lie 0.3 eV above the cell's lowest level, and is then uncertain by about 0.1.", "definition": "A barrier is the step in energy that a carrier meets in passing from the first layer into the second, as the mean of the superlattice's two interfaces. For electrons it is the second layer's conduction edge less the first's, and for holes the first layer's valence edge less the second's.", "barriers_eV": {"HSE06": {"electrons": 0.233, "holes": 0.145}, "HSE06 with spin–orbit coupling": {"electrons": 0.233, "holes": 0.145}}, "alignment_as_calculated": "of type I, with both carriers in the first layer, though its smaller barrier is near enough to zero for the method's error to change the type", "first_layer": {"material": "Al0.4375Ga0.5625N", "cell": "one special quasirandom structure of 32 atoms", "unstrained_a_by_Vegards_law_A": 3.147, "mean_strain_in_plane_percent": -1.88, "strain_along_growth_axis_percent": 1.2, "mean_tensile_stress_in_plane_GPa": -8.5, "mean_bond_lengths_A": {"Al–N": 1.877, "Ga–N": 1.928}, "band_gap_eV": {"HSE06": 4.329, "HSE06 with spin–orbit coupling": 4.329}, "HSE06_valleys_above_conduction_edge_eV": {"Γ": [0.0], "U": [1.47, 1.58, 1.46], "M": [1.98, 2.37, 1.95], "K": [2.05]}, "r2SCAN_splitting_of_top_two_valence_bands_by_strain_and_the_cells_low_symmetry_eV": 0.091, "structure_before_relaxing": {"cell_A": [[9.94, 0.0, 0.0], [0.0, 6.204, 0.0], [0.0, -3.102, 5.513]], "symbols": ["Al", "N", "Al", "N", "Al", "N", "Al", "N", "Ga", "N", "Ga", "N", "Ga", "N", "Al", "N", "Ga", "N", "Ga", "N", "Ga", "N", "Ga", "N", "Al", "N", "Ga", "N", "Ga", "N", "Al", "N"], "positions_A": [[1.242, -0.0, 1.838], [3.106, -0.0, 1.838], [3.728, 1.551, 0.919], [0.621, 1.551, 0.919], [1.242, -1.551, 4.594], [3.106, -1.551, 4.594], [3.728, -0.0, 3.676], [0.621, -0.0, 3.676], [1.242, 3.102, 1.838], [3.106, 3.102, 1.838], [3.728, 4.653, 0.919], [0.621, 4.653, 0.919], [1.242, 1.551, 4.594], [3.106, 1.551, 4.594], [3.728, 3.102, 3.676], [0.621, 3.102, 3.676], [6.212, -0.0, 1.838], [8.076, -0.0, 1.838], [8.698, 1.551, 0.919], [5.591, 1.551, 0.919], [6.212, -1.551, 4.594], [8.076, -1.551, 4.594], [8.698, -0.0, 3.676], [5.591, -0.0, 3.676], [6.212, 3.102, 1.838], [8.076, 3.102, 1.838], [8.698, 4.653, 0.919], [5.591, 4.653, 0.919], [6.212, 1.551, 4.594], [8.076, 1.551, 4.594], [8.698, 3.102, 3.676], [5.591, 3.102, 3.676]]}, "structure_after_relaxing": {"cell_A": [[9.94, 0.0, 0.0], [0.0, 6.204, 0.0], [0.0, -3.102, 5.516]], "symbols": ["Al", "N", "Al", "N", "Al", "N", "Al", "N", "Ga", "N", "Ga", "N", "Ga", "N", "Al", "N", "Ga", "N", "Ga", "N", "Ga", "N", "Ga", "N", "Al", "N", "Ga", "N", "Ga", "N", "Al", "N"], "positions_A": [[1.243, 0.005, 1.842], [3.114, 0.034, 1.868], [3.691, 1.55, 0.912], [0.686, 1.52, 0.883], [1.243, -1.555, 4.6], [3.125, -1.557, 4.611], [3.677, -0.006, 3.672], [0.699, -0.035, 3.643], [1.235, 3.1, 1.856], [3.156, 3.068, 1.878], [3.708, 4.654, 0.917], [0.666, 4.685, 0.929], [1.233, 1.56, 4.6], [3.16, 1.558, 4.571], [3.709, 3.11, 3.675], [0.606, 3.142, 3.686], [6.173, 0.01, 1.848], [8.092, 0.004, 1.856], [8.692, 1.555, 0.912], [5.564, 1.587, 0.921], [6.175, -1.551, 4.603], [8.102, -1.584, 4.593], [8.706, -0.007, 3.672], [5.543, -0.003, 3.665], [6.18, 3.094, 1.846], [8.061, 3.093, 1.894], [8.674, 4.644, 0.918], [5.634, 4.62, 0.922], [6.183, 1.553, 4.59], [8.118, 1.578, 4.587], [8.677, 3.104, 3.67], [5.574, 3.106, 3.622]]}}, "second_layer": {"material": "Al0.625Ga0.375N", "cell": "one special quasirandom structure of 32 atoms", "unstrained_a_by_Vegards_law_A": 3.132, "mean_strain_in_plane_percent": -1.26, "strain_along_growth_axis_percent": 0.75, "mean_tensile_stress_in_plane_GPa": -5.9, "mean_bond_lengths_A": {"Al–N": 1.881, "Ga–N": 1.93}, "band_gap_eV": {"HSE06": 4.707, "HSE06 with spin–orbit coupling": 4.707}, "HSE06_valleys_above_conduction_edge_eV": {"Γ": [0.0], "U": [1.22, 1.31, 1.22], "K": [1.63], "M": [1.81, 2.18, 1.82]}, "r2SCAN_splitting_of_top_two_valence_bands_by_strain_and_the_cells_low_symmetry_eV": 0.087, "structure_before_relaxing": {"cell_A": [[9.94, 0.0, 0.0], [0.0, 6.204, 0.0], [0.0, -3.102, 5.466]], "symbols": ["Al", "N", "Al", "N", "Al", "N", "Ga", "N", "Al", "N", "Al", "N", "Al", "N", "Ga", "N", "Al", "N", "Ga", "N", "Ga", "N", "Al", "N", "Al", "N", "Ga", "N", "Ga", "N", "Al", "N"], "positions_A": [[1.242, -0.0, 1.822], [3.106, -0.0, 1.822], [3.728, 1.551, 0.911], [0.621, 1.551, 0.911], [1.242, -1.551, 4.555], [3.106, -1.551, 4.555], [3.728, -0.0, 3.644], [0.621, -0.0, 3.644], [1.242, 3.102, 1.822], [3.106, 3.102, 1.822], [3.728, 4.653, 0.911], [0.621, 4.653, 0.911], [1.242, 1.551, 4.555], [3.106, 1.551, 4.555], [3.728, 3.102, 3.644], [0.621, 3.102, 3.644], [6.212, -0.0, 1.822], [8.076, -0.0, 1.822], [8.698, 1.551, 0.911], [5.591, 1.551, 0.911], [6.212, -1.551, 4.555], [8.076, -1.551, 4.555], [8.698, -0.0, 3.644], [5.591, -0.0, 3.644], [6.212, 3.102, 1.822], [8.076, 3.102, 1.822], [8.698, 4.653, 0.911], [5.591, 4.653, 0.911], [6.212, 1.551, 4.555], [8.076, 1.551, 4.555], [8.698, 3.102, 3.644], [5.591, 3.102, 3.644]]}, "structure_after_relaxing": {"cell_A": [[9.94, 0.0, 0.0], [0.0, 6.204, 0.0], [0.0, -3.102, 5.466]], "symbols": ["Al", "N", "Al", "N", "Al", "N", "Ga", "N", "Al", "N", "Al", "N", "Al", "N", "Ga", "N", "Al", "N", "Ga", "N", "Ga", "N", "Al", "N", "Al", "N", "Ga", "N", "Ga", "N", "Al", "N"], "positions_A": [[1.235, -0.0, 1.824], [3.11, -0.0, 1.791], [3.696, 1.551, 0.911], [0.689, 1.551, 0.908], [1.208, -1.551, 4.554], [3.082, -1.551, 4.605], [3.691, -0.0, 3.641], [0.646, 0.0, 3.626], [1.235, 3.102, 1.824], [3.11, 3.102, 1.791], [3.696, 4.653, 0.911], [0.689, 4.653, 0.908], [1.208, 1.551, 4.554], [3.082, 1.551, 4.605], [3.691, 3.102, 3.641], [0.646, 3.102, 3.626], [6.18, 0.0, 1.818], [8.058, -0.001, 1.869], [8.694, 1.55, 0.917], [5.586, 1.551, 0.938], [6.209, -1.549, 4.564], [8.149, -1.551, 4.527], [8.7, -0.0, 3.633], [5.617, 0.001, 3.599], [6.18, 3.102, 1.818], [8.058, 3.101, 1.869], [8.694, 4.652, 0.917], [5.586, 4.653, 0.938], [6.209, 1.553, 4.564], [8.149, 1.551, 4.527], [8.7, 3.102, 3.633], [5.617, 3.103, 3.599]]}}, "superlattice_before_relaxing": {"cell_A": [[9.94, 0.0, 0.0], [0.0, 6.204, 0.0], [0.0, 0.0, 21.964]], "symbols": ["Al", "N", "Al", "N", "Al", "N", "Al", "N", "Ga", "N", "Ga", "N", "Ga", "N", "Al", "N", "Ga", "N", "Ga", "N", "Ga", "N", "Ga", "N", "Al", "N", "Ga", "N", "Ga", "N", "Al", "N", "Al", "N", "Al", "N", "Al", "N", "Al", "N", "Ga", "N", "Ga", "N", "Ga", "N", "Al", "N", "Ga", "N", "Ga", "N", "Ga", "N", "Ga", "N", "Al", "N", "Ga", "N", "Ga", "N", "Al", "N", "Al", "N", "Al", "N", "Al", "N", "Ga", "N", "Al", "N", "Al", "N", "Al", "N", "Ga", "N", "Al", "N", "Ga", "N", "Ga", "N", "Al", "N", "Al", "N", "Ga", "N", "Ga", "N", "Al", "N", "Al", "N", "Al", "N", "Al", "N", "Ga", "N", "Al", "N", "Al", "N", "Al", "N", "Ga", "N", "Al", "N", "Ga", "N", "Ga", "N", "Al", "N", "Al", "N", "Ga", "N", "Ga", "N", "Al", "N"], "positions_A": [[1.243, 0.005, 1.842], [3.114, 0.034, 1.868], [3.691, 1.55, 0.912], [0.686, 1.52, 0.883], [1.243, 4.649, 4.6], [3.125, 4.647, 4.611], [3.677, 6.198, 3.672], [0.699, 6.169, 3.643], [1.235, 3.1, 1.856], [3.156, 3.068, 1.878], [3.708, 4.654, 0.917], [0.666, 4.685, 0.929], [1.233, 1.56, 4.6], [3.16, 1.558, 4.571], [3.709, 3.11, 3.675], [0.606, 3.142, 3.686], [6.173, 0.01, 1.848], [8.092, 0.004, 1.856], [8.692, 1.555, 0.912], [5.564, 1.587, 0.921], [6.175, 4.653, 4.603], [8.102, 4.62, 4.593], [8.706, 6.197, 3.672], [5.543, 6.201, 3.665], [6.18, 3.094, 1.846], [8.061, 3.093, 1.894], [8.674, 4.644, 0.918], [5.634, 4.62, 0.922], [6.183, 1.553, 4.59], [8.118, 1.578, 4.587], [8.677, 3.104, 3.67], [5.574, 3.106, 3.622], [1.243, 3.107, 7.358], [3.114, 3.136, 7.384], [3.691, 4.652, 6.429], [0.686, 4.622, 6.399], [1.243, 1.547, 10.116], [3.125, 1.545, 10.127], [3.677, 3.096, 9.188], [0.699, 3.067, 9.16], [1.235, 6.202, 7.373], [3.156, 6.17, 7.394], [3.708, 1.552, 6.433], [0.666, 1.583, 6.446], [1.233, 4.662, 10.116], [3.16, 4.66, 10.087], [3.709, 0.008, 9.192], [0.606, 0.04, 9.203], [6.173, 3.112, 7.364], [8.092, 3.106, 7.372], [8.692, 4.657, 6.428], [5.564, 4.689, 6.437], [6.175, 1.551, 10.119], [8.102, 1.518, 10.109], [8.706, 3.095, 9.189], [5.543, 3.099, 9.182], [6.18, 6.196, 7.362], [8.061, 6.195, 7.411], [8.674, 1.542, 6.435], [5.634, 1.518, 6.438], [6.183, 4.655, 10.107], [8.118, 4.68, 10.103], [8.677, 0.002, 9.186], [5.574, 0.004, 9.138], [1.235, 6.204, 12.857], [3.11, 6.204, 12.823], [3.696, 1.551, 11.943], [0.689, 1.551, 11.94], [1.208, 4.653, 15.587], [3.082, 4.653, 15.637], [3.691, 6.204, 14.673], [0.646, 0.0, 14.658], [1.235, 3.102, 12.857], [3.11, 3.102, 12.823], [3.696, 4.653, 11.943], [0.689, 4.653, 11.94], [1.208, 1.551, 15.587], [3.082, 1.551, 15.637], [3.691, 3.102, 14.673], [0.646, 3.102, 14.658], [6.18, 0.0, 12.851], [8.058, 6.203, 12.902], [8.694, 1.55, 11.95], [5.586, 1.551, 11.971], [6.209, 4.655, 15.596], [8.149, 4.653, 15.559], [8.7, 6.204, 14.666], [5.617, 0.001, 14.632], [6.18, 3.102, 12.851], [8.058, 3.101, 12.902], [8.694, 4.652, 11.95], [5.586, 4.653, 11.971], [6.209, 1.553, 15.596], [8.149, 1.551, 15.559], [8.7, 3.102, 14.666], [5.617, 3.103, 14.632], [1.235, 3.102, 18.323], [3.11, 3.102, 18.289], [3.696, 4.653, 17.409], [0.689, 4.653, 17.406], [1.208, 1.551, 21.052], [3.082, 1.551, 21.103], [3.691, 3.102, 20.139], [0.646, 3.102, 20.124], [1.235, 6.204, 18.323], [3.11, 6.204, 18.289], [3.696, 1.551, 17.409], [0.689, 1.551, 17.406], [1.208, 4.653, 21.052], [3.082, 4.653, 21.103], [3.691, 6.204, 20.139], [0.646, 0.0, 20.124], [6.18, 3.102, 18.316], [8.058, 3.101, 18.368], [8.694, 4.652, 17.416], [5.586, 4.653, 17.437], [6.209, 1.553, 21.062], [8.149, 1.551, 21.025], [8.7, 3.102, 20.131], [5.617, 3.103, 20.097], [6.18, 0.0, 18.316], [8.058, 6.203, 18.368], [8.694, 1.55, 17.416], [5.586, 1.551, 17.437], [6.209, 4.655, 21.062], [8.149, 4.653, 21.025], [8.7, 6.204, 20.131], [5.617, 0.001, 20.097]]}, "superlattice_after_relaxing": {"cell_A": [[9.94, 0.0, 0.0], [0.0, 6.204, 0.0], [0.0, 0.0, 21.964]], "symbols": ["Al", "N", "Al", "N", "Al", "N", "Al", "N", "Ga", "N", "Ga", "N", "Ga", "N", "Al", "N", "Ga", "N", "Ga", "N", "Ga", "N", "Ga", "N", "Al", "N", "Ga", "N", "Ga", "N", "Al", "N", "Al", "N", "Al", "N", "Al", "N", "Al", "N", "Ga", "N", "Ga", "N", "Ga", "N", "Al", "N", "Ga", "N", "Ga", "N", "Ga", "N", "Ga", "N", "Al", "N", "Ga", "N", "Ga", "N", "Al", "N", "Al", "N", "Al", "N", "Al", "N", "Ga", "N", "Al", "N", "Al", "N", "Al", "N", "Ga", "N", "Al", "N", "Ga", "N", "Ga", "N", "Al", "N", "Al", "N", "Ga", "N", "Ga", "N", "Al", "N", "Al", "N", "Al", "N", "Al", "N", "Ga", "N", "Al", "N", "Al", "N", "Al", "N", "Ga", "N", "Al", "N", "Ga", "N", "Ga", "N", "Al", "N", "Al", "N", "Ga", "N", "Ga", "N", "Al", "N"], "positions_A": [[1.246, -0.001, 1.835], [3.117, 0.034, 1.885], [3.695, 1.552, 0.941], [0.678, 1.517, 0.893], [1.243, 4.648, 4.601], [3.124, 4.648, 4.62], [3.678, 6.197, 3.684], [0.699, 6.165, 3.64], [1.236, 3.105, 1.846], [3.158, 3.07, 1.897], [3.698, 4.654, 0.929], [0.682, 4.689, 0.885], [1.232, 1.559, 4.597], [3.161, 1.557, 4.581], [3.708, 3.11, 3.689], [0.607, 3.144, 3.682], [6.173, 0.005, 1.848], [8.092, 0.002, 1.848], [8.692, 1.561, 0.916], [5.572, 1.59, 0.922], [6.176, 4.652, 4.607], [8.103, 4.622, 4.594], [8.706, 6.198, 3.669], [5.545, 6.201, 3.667], [6.181, 3.097, 1.851], [8.061, 3.1, 1.897], [8.691, 4.644, 0.916], [5.63, 4.616, 0.917], [6.184, 1.552, 4.594], [8.12, 1.58, 4.587], [8.678, 3.107, 3.672], [5.574, 3.106, 3.626], [1.245, 3.108, 7.361], [3.116, 3.14, 7.389], [3.693, 4.652, 6.433], [0.686, 4.621, 6.402], [1.244, 1.548, 10.121], [3.125, 1.543, 10.107], [3.679, 3.101, 9.191], [0.703, 3.07, 9.165], [1.235, 6.2, 7.377], [3.156, 6.167, 7.398], [3.708, 1.552, 6.443], [0.668, 1.583, 6.448], [1.248, 4.658, 10.133], [3.184, 4.659, 10.12], [3.71, 0.001, 9.192], [0.611, 0.033, 9.215], [6.176, 3.111, 7.373], [8.095, 3.108, 7.378], [8.693, 4.658, 6.431], [5.567, 4.688, 6.444], [6.176, 1.545, 10.123], [8.106, 1.517, 10.11], [8.708, 3.1, 9.197], [5.546, 3.099, 9.194], [6.184, 6.195, 7.366], [8.064, 6.196, 7.414], [8.676, 1.544, 6.438], [5.636, 1.517, 6.445], [6.174, 4.658, 10.123], [8.111, 4.685, 10.11], [8.679, 0.0, 9.19], [5.575, 0.002, 9.139], [1.233, 6.209, 12.863], [3.106, 6.203, 12.803], [3.693, 1.549, 11.914], [0.696, 1.553, 11.931], [1.208, 4.652, 15.584], [3.082, 4.652, 15.627], [3.689, 6.204, 14.659], [0.646, 0.003, 14.662], [1.235, 3.096, 12.863], [3.108, 3.102, 12.801], [3.708, 4.654, 11.929], [0.671, 4.651, 11.986], [1.209, 1.551, 15.588], [3.083, 1.551, 15.626], [3.691, 3.101, 14.658], [0.645, 3.099, 14.661], [6.181, 0.003, 12.853], [8.057, 6.208, 12.91], [8.694, 1.547, 11.946], [5.578, 1.548, 11.972], [6.206, 4.653, 15.593], [8.148, 4.652, 15.557], [8.7, 6.205, 14.668], [5.614, -0.0, 14.631], [6.18, 3.098, 12.847], [8.058, 3.096, 12.9], [8.677, 4.656, 11.953], [5.591, 4.655, 11.979], [6.205, 1.551, 15.593], [8.146, 1.551, 15.558], [8.699, 3.1, 14.664], [5.616, 3.101, 14.628], [1.234, 3.101, 18.319], [3.108, 3.099, 18.283], [3.693, 4.653, 17.404], [0.689, 4.653, 17.403], [1.208, 1.548, 21.047], [3.082, 1.552, 21.124], [3.69, 3.096, 20.136], [0.643, 3.098, 20.119], [1.235, 6.205, 18.316], [3.109, 6.207, 18.284], [3.695, 1.551, 17.4], [0.687, 1.551, 17.403], [1.194, 4.656, 21.036], [3.061, 4.652, 21.069], [3.69, 6.21, 20.137], [0.642, 0.005, 20.112], [6.178, 3.102, 18.309], [8.056, 3.102, 18.363], [8.693, 4.653, 17.413], [5.583, 4.654, 17.433], [6.205, 1.556, 21.059], [8.145, 1.554, 21.023], [8.699, 3.099, 20.124], [5.614, 3.102, 20.086], [6.177, 0.001, 18.314], [8.055, 6.204, 18.365], [8.692, 1.55, 17.413], [5.583, 1.55, 17.432], [6.219, 4.649, 21.047], [8.157, 4.65, 21.017], [8.699, 6.207, 20.129], [5.616, 0.001, 20.096]]}, "run_times": ["r²SCAN+rVV10 relaxation of a strained layer in VASP, 2 runs (32 atoms): 1,017 to 1,235 s each on 16 vCPUs (AMD EPYC, Intel Xeon).", "r²SCAN and HSE06 levels of a strained layer in VASP, 2 runs (32 atoms): 1,171 to 2,254 s each on 16 vCPUs (AMD EPYC).", "r²SCAN levels of a strained layer, without and with spin–orbit coupling, in VASP, 2 runs (32 atoms): 443 to 849 s each on 16 vCPUs (AMD EPYC).", "r²SCAN relaxation of the superlattice in VASP (128 atoms): 798 s on 60 vCPUs (AMD EPYC)."]}